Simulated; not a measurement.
{"formula": "Sc4CoAu3", "space_group": "P4/mmm", "property": "magnetic ground state among collinear orders", "method": {"name": "r²SCAN", "program": "dft", "known_error": "On metals of V to Ni other than oxides and halides in our tests, it told rightly whether a magnet has a net moment or is an antiferromagnet in 82 of 96, made strong magnets' net moments 14% too large on average, and gave moments to 13 of 22 that have no magnetic order. Its competing phases and elements may have used any of our builds. Put on one zero, their energies agreed within 0.13 meV per atom in nine of ten, but about one magnetic run in fifty ended in another state."}, "notes": ["The moments are spins alone, and a site's is that within a sphere whose radius is about 0.4 of its atom's shortest bond.", "A label such as Sc1 counts that element's sites, in the structure's order.", "The values with spin–orbit coupling rest on a further run, with no atom moved and the spins started along c. All the others leave it out.", "The polarisation is averaged over about 0.1 eV.", "Moments that are too large can reverse the polarisation's sign, as they do in iron.", "r²SCAN puts the magnetic metals Cr, Fe and Co too low in energy beside many of their compounds, so one that has been made can seem unstable, most of all where that element is among its competing phases.", "In our tests r²SCAN made most magnetic metals' net moments too large, a few by over half. A weak moment can be several times too large, and even a large one may not be real."], "caution": "Some of these results are doubtful; see the notes after them.", "structure": {"cell": {"a": 3.318, "c": 13.436}, "sites": [["Sc", "2g", 0, 0, 0.1124], ["Sc", "2g", 0, 0, 0.3705], ["Co", "1c", 0.5, 0.5, 0], ["Au", "1d", 0.5, 0.5, 0.5], ["Au", "2h", 0.5, 0.5, 0.2413]], "relaxed_in": "r²SCAN", "starting_structure": "a calculated one from the Alexandria database"}, "values": {"magnetic_order": "ferromagnetic", "kind_of_order_is_decided_in_this_method": true, "net_moment_μB_per_formula_unit": 0.75, "magnetisation_T": 0.059, "site_moments_μB": {"Sc1": -0.18, "Co": 1.53}, "spin_polarisation_at_fermi_level_percent": 18, "with_spin_orbit": {"sizes_of_spin_moments_μB": {"Sc": {"from": 0.01, "to": 0.18}, "Co": 1.53}, "net_spin_moment_μB_per_formula_unit": 0.75}, "without_it_on_the_same_k_points": {"sizes_of_spin_moments_μB": {"Sc": {"from": 0.01, "to": 0.18}, "Co": 1.52}, "net_spin_moment_μB_per_formula_unit": 0.67}, "list_of_orders": [{"order": "parallel spins", "energy_meV_per_magnetic_atom": 0}, {"order": "spins opposed in none of the Co–Co pairs at 3.31 Å, none at 4.69 Å and half at 13.47 Å", "energy_meV_per_magnetic_atom": 8.2}, {"order": "spins opposed in none of the Co–Co pairs at 3.31 Å, none at 4.69 Å and all at 13.47 Å", "energy_meV_per_magnetic_atom": 14.8}, {"order": "spins opposed in half of the Co–Co pairs at 3.31 Å, all at 4.69 Å and none at 13.47 Å", "energy_meV_per_magnetic_atom": 92}, {"order": "spins opposed in all of the Co–Co pairs at 3.31 Å, none at 4.69 Å and none at 13.47 Å", "energy_meV_per_magnetic_atom": 180}]}, "ground_state": {"method": "r²SCAN", "program": "dft", "energy_above_hull_meV_per_atom": 10}, "notes_on_the_results": {"notes": ["By their coarse meshes of k-points, the list's energies can be several meV off.", "This is the lowest state found from nine collinear starts. The list's distances and energies, per Co, are from rougher runs with fewer k-points, on the structure relaxed from parallel spins. With the full k-points, and relaxed only where that promised a gain, the best other state of short period (spins opposed in none of the pairs at 3.31 Å, none at 4.69 Å and all at 13.47 Å) lies 21 meV per Co higher. An order that turns over less often, as with two layers up and two down, or unevenly, as with one spin in four, lies closer to parallel spins, at +10.5 meV per Co with the full k-points, but isn't counted as the best other state. The list leaves out further states, from +117 up."]}}